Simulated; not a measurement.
{"formula": "Ba2InSn3", "space_group": "Cm", "property": "Mössbauer parameters", "of": {"nucleus": "119Sn"}, "method": {"name": "r²SCAN", "program": "dft", "known_error": "In our tests its isomer shifts missed 27 measured ones by 0.12 mm/s on average, and its splittings were typically a quarter off, and too large for tin(II)."}, "notes": ["The parameters are for atoms at rest. Velocities are for the γ ray of 23.87 keV. The splitting has the sign of eQVzz, for the excited level's tabulated quadrupole moment Q of −132 mb (Stone, IAEA, INDC(NDS)-0833, 2021). A site's number counts its element's sites in the structure's order.", "The isomer shift is against CaSnO₃ or SnO₂, from the density at the nucleus by a straight line that is fitted to the measured shifts of 27 sites. How well it ranks similar crystals hasn't been tested.", "Spin–orbit coupling is left out, which can move the gradients at and beside In and Sn. In our tests it moved some heavy elements' by next to nothing, and Bi's in Bi₂Se₃ by over half.", "Where the asymmetry is near 1, the signs and Vzz's axis say little."], "structure": {"cell": {"a": 13.691, "b": 4.765, "c": 8.256, "beta": 127.16}, "sites": [["Ba", "2a", 0, 0, 0], ["Ba", "2a", 0.4965, 0, 0.4974], ["In", "2a", 0.203, 0, 0.5353], ["Sn", "2a", 0.2948, 0, 0.9591], ["Sn", "2a", 0.7028, 0, 0.0379], ["Sn", "2a", 0.7894, 0, 0.4592]], "relaxed_in": "r²SCAN", "starting_structure": "a calculated one from the Alexandria database"}, "values": {"sites": {"Sn1": {"isomer_shift_mm_per_s": 2.13, "quadrupole_splitting_mm_per_s": 0.77, "Vzz_1e21_V_per_m2": 8.09, "asymmetry": 0.99}, "Sn2": {"isomer_shift_mm_per_s": 2.15, "quadrupole_splitting_mm_per_s": 0.71, "Vzz_1e21_V_per_m2": -8.49, "asymmetry": 0.21, "Vzz_axis": "at 70° to its shortest bond (to Sn)"}, "Sn3": {"isomer_shift_mm_per_s": 2.07, "quadrupole_splitting_mm_per_s": -0.57, "Vzz_1e21_V_per_m2": 6.78, "asymmetry": 0.27, "Vzz_axis": "towards a neighbouring Sn"}}, "mean_isomer_shift_mm_per_s": 2.12}, "ground_state": {"method": "r²SCAN", "program": "dft", "energy_above_hull_meV_per_atom": 25, "magnetic_order": "none"}, "notes_on_the_results": {"notes": ["At Sn1 the asymmetry is so near 1 that the quadrupole splitting and Vzz have no sign.", "By Löwdin's projections, Sn1's valence shell holds 1.38 s and 2.77 p electrons, of which the p orbital along the axis of Vzz holds 0.84 electrons, and the two across it 0.96 each on average; Sn2's valence shell holds 1.40 s and 2.72 p electrons, of which the p orbital along the axis of Vzz holds 1.01 electrons, and the two across it 0.86 each on average; Sn3's valence shell holds 1.34 s and 2.80 p electrons, of which the p orbital along the axis of Vzz holds 0.86 electrons, and the two across it 0.97 each on average. These counts move charge from anions to cations, so they compare only between sites with like neighbours, and to about 0.03 electron. In our tests an imbalance of under 0.2 electron followed the gradient poorly. In a few test crystals an s electron was worth about +3.6 mm/s of shift, and a p electron −0.4."]}, "run_times": {"this_property": ["r²SCAN single point with electric field gradients, 2 runs (6 atoms): 20 s (864 k-points) and 39 s (1,944 k-points) on 16 vCPUs (AMD EPYC).", "r²SCAN single point (6 atoms, 432 k-points): 52 s on 4 vCPUs (AMD EPYC).", "Together these used 19 vCPU-minutes."]}}